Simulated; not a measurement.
{"formula": "TiVPd", "space_group": "P4/nmm", "property": "plasma frequency and Fermi velocity", "method": {"name": "r²SCAN", "program": "The DFT code and BoltzTraP2 26.3.1", "known_error": "In our tests on 28 metals, its plasma frequencies missed the measured ones by 13% in the median and were mostly too high, most of all in the magnets Fe and FeSn, at 1.7 and 2.6 times the measured."}, "notes": ["BoltzTraP2 interpolated the bands from 3600 irreducible k-points. The sums over the Fermi surface are at 300 K, without spin–orbit coupling. The plasma frequency is Drude's, unscreened. All electrons are taken to have one mean free path λ, which isn't calculated. Correlations that make electrons heavier are left out.", "These are the figures of the magnetic order that is given, and can change much with that order."], "caution": "The crystal's structure or ground state is in some doubt; see the notes after the results.", "values": {"plasma_frequency_eV": 3.1, "rms_fermi_velocity_1e5_m_per_s": 2.61, "resistivity_times_mean_free_path_1e-16_ohm_m2": 14.9, "lowest_plasma_frequency_eV": 2.39, "highest_plasma_frequency_eV": 3.4, "resistivity_times_mean_free_path_along_best_axis_1e-16_ohm_m2": 12.3, "resistivity_times_mean_free_path_along_worst_axis_1e-16_ohm_m2": 25.8}, "structure": {"origin_choice": 2, "cell": {"a": 3.18, "c": 8.889}, "sites": [["Ti", "2c", 0.25, 0.25, 0.247], ["V", "2c", 0.25, 0.25, 0.5677], ["Pd", "2c", 0.25, 0.25, 0.9003]], "relaxed_in": "r²SCAN", "starting_structure": "a calculated one from the Alexandria database"}, "ground_state": {"method": "r²SCAN", "program": "dft", "energy_above_hull_meV_per_atom": 12, "magnetic_order": "antiferromagnetic"}, "notes_on_the_results": {"notes": ["The plasma frequency is 3.40 eV in the ab plane and 2.39 along c, with a root mean square of 3.10. On their own k-mesh, these sums have 0.81 states per eV and atom at the Fermi level.", "The resistivity times λ is 12.3 × 10⁻¹⁶ Ω m² in the ab plane and 25.8 along c, with a harmonic mean of 14.9.", "The remaining notes are on the crystal's structure and ground state.", "Only some starts reach its moments, and DFT often gives such a metal moments that the real one lacks, so this one's may not be real."]}, "run_times": {"this_property": ["r²SCAN single point with band energies, 19 runs (12 atoms, 486 k-points, spin-polarised): from 26 s (bands at 92 k-points) to 53 s (bands at 320 k-points) on 16 vCPUs (AMD EPYC), summing to 13 min.", "BoltzTraP2, band interpolation and Boltzmann transport, 4 runs (12 atoms): from 4 s (16 bands, 92 irreducible k-points) to 16 s (20 bands, 1,331 irreducible k-points) on 4 vCPUs (AMD EPYC), summing to 29 s.", "BoltzTraP2, band interpolation and Boltzmann transport (12 atoms, 20 bands, 3,600 irreducible k-points): 45 s on 32 vCPUs (AMD EPYC).", "Together these used 3.9 vCPU-hours."]}}